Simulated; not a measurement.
{"series": "Core levels after adsorption of chlorinating gases on bare GaAs(110)", "what_changes": "the gas", "about": "These values are gathered from the members' own records, and the series may have further members that aren't given here. A pair of members is compared in the methods that have both. The methods disagree on it if two put it in opposite orders, each by more than any stated margin, and it's otherwise too close to tell if one is within that margin. Signs are counted likewise. A percentage is null where the mean size is within the margin. Agreement between methods doesn't show that they're right.", "quantities": [{"quantity": "Cl 2p3/2 binding energy from the clean face's vacuum level, in eV", "methods_and_checks": ["Plane-wave PAW DFT in VASP 6.6.1, as the difference of total energies with and without a core hole, corrected on a surface for the hole's periodic images. Each functional takes the same structure, which r²SCAN+rVV10 in our DFT code relaxed, mostly from a learned potential's proposal. Each element's binding energies are tied to one measured line, so the functionals' agreement on their size shows little, and it's their changes between members that test them. The runs have a frozen core, and on our test molecules r²SCAN's 2p shifts of Al, Si, P and S were on average 6 to 7% larger than all-electron PySCF's, by up to 0.6 eV, and some metals' were off by as large a share or more. A small shift whose initial- and final-state parts nearly cancel can be off by a larger one. A member with unlike atoms of an element gives the sort that its note names. Unless the quantity names an element, that atom can be of another element from one member to the next, as the one that binds comes first. Outside metals each face has its own zero, its vacuum level, so a change of binding energy between faces includes that of their potentials, and spectra wouldn't show it as it stands. Members can differ in their site and coverage, and their own records have the known errors."], "members": [{"member": "Cl2", "note": "2p3/2 of Cl in Cl2, bonded to Cl, and to Ga of the surface; its own record has a doubt; its sort is unchecked against measurements. Its energy was slow to settle, probably as electrons drifted into a level that the hole pulls down, so every functional's value may include some or all of that transfer.", "r²SCAN": 203.85, "HSE06": 204.02, "PBEsol": 203.83}, {"member": "BCl3", "note": "2p3/2 of Cl in BCl3, bonded to B; the mean of 1 at 204.13 and 2 at 204.26 in r²SCAN; its sort is unchecked against measurements", "r²SCAN": 204.22, "HSE06": 204.19, "PBEsol": 204.21}], "agreement": {"margin": 0.1, "all methods": {"on_each_member's_sign": {"agree": 2, "disagree": 0}, "on_each_pair's_order": {"agree": 1, "disagree": 0}}, "HSE06 against r²SCAN": {"on_each_member's_sign": {"agree": 2, "disagree": 0}, "on_each_pair's_order": {"agree": 1, "disagree": 0}, "mean_difference": 0.07, "mean_absolute_difference_as_percent_of_the_mean_size": 0.0, "mean_absolute_difference_in_changes_between_members_as_percent_of_their_mean_size": 54.1}, "PBEsol against r²SCAN": {"on_each_member's_sign": {"agree": 2, "disagree": 0}, "on_each_pair's_order": {"agree": 1, "disagree": 0}, "mean_difference": -0.015, "mean_absolute_difference_as_percent_of_the_mean_size": 0.0, "mean_absolute_difference_in_changes_between_members_as_percent_of_their_mean_size": 2.7}}}, {"quantity": "shift of the named atom's line from the free molecule's, in eV", "methods_and_checks": ["Plane-wave PAW DFT in VASP 6.6.1, as the difference of total energies with and without a core hole, corrected on a surface for the hole's periodic images. Each functional takes the same structure, which r²SCAN+rVV10 in our DFT code relaxed, mostly from a learned potential's proposal. Each element's binding energies are tied to one measured line, so the functionals' agreement on their size shows little, and it's their changes between members that test them. The runs have a frozen core, and on our test molecules r²SCAN's 2p shifts of Al, Si, P and S were on average 6 to 7% larger than all-electron PySCF's, by up to 0.6 eV, and some metals' were off by as large a share or more. A small shift whose initial- and final-state parts nearly cancel can be off by a larger one. A member with unlike atoms of an element gives the sort that its note names. Unless the quantity names an element, that atom can be of another element from one member to the next, as the one that binds comes first. Outside metals each face has its own zero, its vacuum level, so a change of binding energy between faces includes that of their potentials, and spectra wouldn't show it as it stands. Members can differ in their site and coverage, and their own records have the known errors."], "members": [{"member": "Cl2", "note": "2p3/2 of Cl in Cl2, bonded to Cl, and to Ga of the surface; counted from free Cl2's Cl bonded to Cl; its own record has a doubt; its sort is unchecked against measurements. Its energy was slow to settle, probably as electrons drifted into a level that the hole pulls down, so every functional's value may include some or all of that transfer.", "r²SCAN": -4.07, "HSE06": -3.87, "PBEsol": -4.08}, {"member": "BCl3", "note": "1s of B in BCl3, bonded to 3 Cl, and to As of the surface; counted from free BCl3's B bonded to 3 Cl; its sort is unchecked against measurements", "r²SCAN": -2.99, "HSE06": -3.05, "PBEsol": -2.92}], "agreement": {"margin": 0.1, "all methods": {"on_each_member's_sign": {"agree": 2, "disagree": 0}, "on_each_pair's_order": {"agree": 1, "disagree": 0}}, "HSE06 against r²SCAN": {"on_each_member's_sign": {"agree": 2, "disagree": 0}, "on_each_pair's_order": {"agree": 1, "disagree": 0}, "mean_difference": 0.07, "mean_absolute_difference_as_percent_of_the_mean_size": 3.7, "mean_absolute_difference_in_changes_between_members_as_percent_of_their_mean_size": 24.1}, "PBEsol against r²SCAN": {"on_each_member's_sign": {"agree": 2, "disagree": 0}, "on_each_pair's_order": {"agree": 1, "disagree": 0}, "mean_difference": 0.03, "mean_absolute_difference_as_percent_of_the_mean_size": 1.1, "mean_absolute_difference_in_changes_between_members_as_percent_of_their_mean_size": 7.4}}}, {"quantity": "shift from the substrate's own line, of a surface atom that the species has changed, in eV", "methods_and_checks": ["Plane-wave PAW DFT in VASP 6.6.1, as the difference of total energies with and without a core hole, corrected on a surface for the hole's periodic images. Each functional takes the same structure, which r²SCAN+rVV10 in our DFT code relaxed, mostly from a learned potential's proposal. Each element's binding energies are tied to one measured line, so the functionals' agreement on their size shows little, and it's their changes between members that test them. The runs have a frozen core, and on our test molecules r²SCAN's 2p shifts of Al, Si, P and S were on average 6 to 7% larger than all-electron PySCF's, by up to 0.6 eV, and some metals' were off by as large a share or more. A small shift whose initial- and final-state parts nearly cancel can be off by a larger one. A member with unlike atoms of an element gives the sort that its note names. Unless the quantity names an element, that atom can be of another element from one member to the next, as the one that binds comes first. Outside metals each face has its own zero, its vacuum level, so a change of binding energy between faces includes that of their potentials, and spectra wouldn't show it as it stands. Members can differ in their site and coverage, and their own records have the known errors."], "members": [{"member": "Cl2", "note": "2p3/2 of surface Ga bonded to 3 As, and to Cl of the species; its sort is unchecked against measurements", "r²SCAN": 0.27, "HSE06": 0.31, "PBEsol": 0.25}, {"member": "BCl3", "note": "3d5/2 of surface As bonded to 3 Ga, and to B of the species; its sort is unchecked against measurements", "r²SCAN": 0.48, "HSE06": 0.5, "PBEsol": 0.43}], "agreement": {"margin": 0.1, "all methods": {"on_each_member's_sign": {"agree": 2, "disagree": 0}, "on_each_pair's_order": {"agree": 1, "disagree": 0}}, "HSE06 against r²SCAN": {"on_each_member's_sign": {"agree": 2, "disagree": 0}, "on_each_pair's_order": {"agree": 1, "disagree": 0}, "mean_difference": 0.03, "mean_absolute_difference_as_percent_of_the_mean_size": 8.0, "mean_absolute_difference_in_changes_between_members_as_percent_of_their_mean_size": 9.5}, "PBEsol against r²SCAN": {"on_each_member's_sign": {"agree": 2, "disagree": 0}, "on_each_pair's_order": {"agree": 1, "disagree": 0}, "mean_difference": -0.035, "mean_absolute_difference_as_percent_of_the_mean_size": 9.3, "mean_absolute_difference_in_changes_between_members_as_percent_of_their_mean_size": 14.3}}}]}